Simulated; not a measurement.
{"formula": "Zn3InGaO6", "space_group": "R3m", "property": "Seebeck coefficient against doping and temperature", "of": {"carriers": "holes"}, "method": {"name": "Boltzmann equation at a constant relaxation time, on r²SCAN's bands with spin–orbit coupling", "program": "The DFT code and BoltzTraP2 26.3.1", "known_error": "In our only tests with gaps over 1 eV in r²SCAN, on three oxides and TiCoSb, whose gaps reach 2.2 eV, it fell short of all 14 measured coefficients, typically by a third. Our checks add no k-points between the lines that a note describes, so a value can occasionally be off by several times what they show, above all where many bands cross near an edge, as in a supercell."}, "notes": ["Each mass is that of one parabolic band with as many holes and the same conductivity or Seebeck coefficient.", "While one sign of carrier conducts, the coefficient depends on how the relaxation time changes with energy, and not on its length. The second set of values has scattering in proportion to the density of states, which in doped crystals missed measurements by more, nearly always falling short, and sometimes had the wrong sign.", "The highest power factor is sought among the dopings of 10¹⁷ to 10²¹ per cm³ that give the coefficient the carriers' own sign, and leave the Fermi level within 0.5 eV of the gap.", "Doping only moves the Fermi level in the static crystal's bands, which is crude at 10²¹ per cm³. Phonon drag and polarons are left out, and whether the crystal can be so doped or so heated isn't calculated.", "The remaining notes are on the crystal's structure and ground state.", "The gap of an oxide of Zn, Cd, In or tetravalent Sn in r²SCAN is often half the real one."], "caution": "Some of these results are doubtful; see the notes after them.", "structure": {"cell": {"a": 3.288, "c": 41.393}, "sites": [["Zn", "3a", 0, 0, 0], ["Zn", "3a", 0, 0, 0.1243], ["Zn", "3a", 0, 0, 0.5197], ["In", "3a", 0, 0, 0.2599], ["Ga", "3a", 0, 0, 0.3955], ["O", "3a", 0, 0, 0.0624], ["O", "3a", 0, 0, 0.1719], ["O", "3a", 0, 0, 0.3481], ["O", "3a", 0, 0, 0.4431], ["O", "3a", 0, 0, 0.5671], ["O", "3a", 0, 0, 0.9528]], "relaxed_in": "r²SCAN", "starting_structure": "a calculated one from the Materials Project"}, "values": {"net_doping_per_cm3": [1e+18, 1e+19, 1e+20, 1e+21], "seebeck_coefficient_microvolt_per_K": {"300 K": [624, 427, 235, 60], "600 K": [696, 498, 300, 110], "900 K": [740, 543, 345, 157]}, "seebeck_coefficient_with_scattering_by_density_of_states_microvolt_per_K": {"300 K": [587, 390, 206, 50], "600 K": [669, 471, 275, 82], "900 K": [687, 504, 306, 108]}, "seebeck_coefficient_by_axis_microvolt_per_K": {"a": {"300 K": [624, 427, 235, 60], "600 K": [696, 497, 300, 110], "900 K": [739, 541, 344, 155]}, "c": {"300 K": [null, null, null, 47], "600 K": [null, null, null, 412], "900 K": [1044, 898, 698, 485]}}, "conductivity_over_relaxation_time_1e18_per_ohm_m_s": {"300 K": [0.012, 0.12, 1.1, 11], "600 K": [0.011, 0.11, 1.1, 10], "900 K": [0.01, 0.1, 1.0, 9.2]}, "conductivity_over_relaxation_time_by_axis_1e18_per_ohm_m_s": {"a": {"300 K": [0.017, 0.17, 1.7, 17], "600 K": [0.017, 0.17, 1.7, 16], "900 K": [0.015, 0.15, 1.5, 14]}, "c": {"300 K": [null, null, null, 0.026], "600 K": [null, null, null, 0.051], "900 K": [0.00012, 0.0012, 0.012, 0.19]}}, "undoped_seebeck_coefficient_microvolt_per_K": {"900 K": -731}, "undoped_seebeck_coefficient_with_scattering_by_density_of_states_microvolt_per_K": {"900 K": -849}, "undoped_seebeck_coefficient_by_axis_microvolt_per_K": {"a": {"900 K": -653}, "c": {"900 K": -905}}, "undoped_conductivity_over_relaxation_time_1e18_per_ohm_m_s": {"900 K": 0.00057}, "undoped_conductivity_over_relaxation_time_by_axis_1e18_per_ohm_m_s": {"a": {"900 K": 0.00059}, "c": {"900 K": 0.00053}}, "undoped_carriers_of_each_sign_per_cm3": {"900 K": 4700000000000000.0}, "fermi_level_below_the_valence_band_top_eV": {"300 K": [-0.13, -0.07, 0.0, 0.13], "600 K": [-0.3, -0.18, -0.06, 0.12], "900 K": [-0.5, -0.32, -0.14, 0.08]}, "conductivity_mass_in_electron_masses": {"300 K": [2.4, 2.4, 2.5, 2.5], "600 K": [2.5, 2.5, 2.5, 2.7], "900 K": [2.8, 2.8, 2.8, 3.1]}, "seebeck_mass_in_electron_masses": {"300 K": [2.8, 2.8, 2.8, 2.0], "600 K": [2.4, 2.4, 2.4, 2.0], "900 K": [2.3, 2.3, 2.3, 2.2]}, "highest_power_factor_over_relaxation_time_1e10_W_per_m_K2_s": {"300 K": 7.6, "600 K": 15, "900 K": 23}, "doping_at_that_power_factor_per_cm3": {"300 K": 3e+20, "600 K": 5e+20, "900 K": 9e+20}, "seebeck_coefficient_at_that_power_factor_microvolt_per_K": {"300 K": 153, "600 K": 170, "900 K": 163}, "gap_of_these_bands_eV": 1.54}, "ground_state": {"method": "r²SCAN", "program": "dft", "energy_above_hull_meV_per_atom": 14, "magnetic_order": "none"}, "notes_on_the_results": {"notes": ["The bands have a gap of 1.54 eV, against a gap of 1.56 eV without spin–orbit coupling.", "The sums count the calculated bands' states within 1.2 eV of the band edges, with BoltzTraP2's limit on the Fermi function's argument (fd._FD_XMAX) set to 60. For the second set, our script finds the mean squared velocity at each energy in bins of 0.005 meV, on up to eight randomly shifted k-meshes.", "BoltzTraP2 interpolated the bands from 798 k-points that symmetry leaves distinct, and misses further points near the edges by about 1 meV. The crystal's lattice planes lie up to 13.8 Å apart, so each k-point near a band edge was put on a line of 16 across the zone, at right angles to those planes. As a check, the sums were repeated with lines of half as many, and with a Fourier series that is smoother from one line to the next, each time with other random shifts. That changes the given tables of Seebeck coefficients and conductivities by 4% or less, with a coefficient's size taken as at least 86 μV/K and at most 500. Any that it changes by over 5%, or doesn't give, is null, as is an axis's coefficient wherever its conductivity is. So is any mass or power factor that rests on one, or itself changes by over 10%, or whose best doping isn't settled.", "At 900 K and light doping, the undoped crystal's own electrons and holes shrink the second set's values. Those values then hang on the gap.", "The undoped values hang on the gap, and the coefficient above all on the assumption that electrons and holes have the same relaxation time. At 900 K they hold only for a perfect crystal, since a real one's defects can outnumber so few carriers. At 300 and 600 K so few carriers cross the gap that they aren't given.", "The values without an axis are for grains of all orientations side by side. It can conduct under 5% as well along c as it does at best, so the coefficient there is of little use."]}, "run_times": {"this_property": ["r²SCAN+SOC single point with band energies, 3 runs (11 atoms, 100 k-points): from 12 s (bands at 18 k-points) to 16 s (bands at 40 k-points) on 16 vCPUs (AMD EPYC), summing to 41 s.", "r²SCAN+SOC single point with band energies, 3 runs (11 atoms, 100 k-points): from 2.1 min (bands at 242 k-points) to 6.9 min (bands at 243 k-points) on 4 vCPUs (Intel Xeon), summing to 12 min.", "BoltzTraP2, band interpolation and Boltzmann transport, 3 runs (11 atoms, 22 bands): from 23 s (406 irreducible k-points) to 50 s (798 irreducible k-points) on 4 vCPUs (AMD EPYC), summing to 1.9 min.", "Together these used 65 vCPU-minutes."]}}